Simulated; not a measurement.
{"formula": "BaSrLaBiO6", "space_group": "Pc", "property": "band gap", "method": {"name": "HSE06, without phonons or spin–orbit coupling, but for the values that name the coupling", "program": "dft", "known_error": "In our tests on 150 semiconductors to which it gave 1 to 4 eV, HSE06 missed the measured gap by 0.3 eV on average, and was up to about 1 eV too narrow in ionic ones."}, "notes": ["The change that spin–orbit coupling makes to the gap is from HSE06 made self-consistent with it.", "Coordinates of k are in the reciprocal axes of the conventional cell."], "structure": {"cell": {"a": 6.045, "b": 6.257, "c": 10.532, "beta": 124.62}, "sites": [["Ba", "2a", 0, 0.2166, 0], ["Sr", "2a", 0.2602, 0.2383, 0.7494], ["La", "2a", 0.5291, 0.3094, 0.4981], ["Bi", "2a", 0.7621, 0.2486, 0.2526], ["O", "2a", 0.1256, 0.2111, 0.4774], ["O", "2a", 0.4427, 0.3119, 0.0219], ["O", "2a", 0.5385, 0.0762, 0.3159], ["O", "2a", 0.6251, 0.4918, 0.8207], ["O", "2a", 0.8494, 0.0417, 0.6842], ["O", "2a", 0.9787, 0.456, 0.2049]], "relaxed_in": "r²SCAN", "starting_structure": "a calculated one from the Alexandria database"}, "values": {"band_gap_eV": 3.72, "gap_type": "indirect", "valence_top_at": "zone-boundary point k = (0.5, 0, 0)", "conduction_bottom_at": "Γ", "least_direct_gap_eV": 3.95, "least_direct_gap_at": "Γ", "band_gap_with_spin_orbit_eV": 3.75, "least_direct_gap_with_spin_orbit_eV": 3.98}, "ground_state": {"method": "r²SCAN", "program": "dft", "energy_above_hull_meV_per_atom": 24, "band_gap_eV": 2.74, "band_gap_with_spin_orbit_eV": 2.77, "magnetic_order": "none"}, "notes_on_the_results": {"notes": ["The remaining notes are on the crystal's structure and ground state.", "Another structure of this formula, one from the Materials Project in space group P-1, lies 13 meV per atom below the crystal."]}, "run_times": {"this_property": ["HSE06 single point with band energies, 2 runs (20 atoms): 16 s (12 k-points, bands at 1 k-point) and 41 s (36 k-points, bands at 8 k-points) on 16 vCPUs (AMD EPYC).", "HSE06+SOC single point with band energies (20 atoms, 12 k-points, bands at 1 k-point): 62 s on 32 vCPUs (AMD EPYC).", "Together these used 48 vCPU-minutes."]}}